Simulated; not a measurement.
{"formula": "Sc6CuIn2", "space_group": "P-62m", "property": "optical response and colour of a metal", "method": {"name": "r²SCAN", "program": "dft", "known_error": "In our tests on 21 metals, its reflectance near 633 nm missed the measured one by 4 percentage points in the median, but by 19 to 28 in copper, TiN and AuAl₂, and in an earlier test by 38 in VN."}, "notes": ["The spectrum is that of independent particles, without local fields or spin–orbit coupling. The free electrons' damping isn't calculated, but taken as 0.1 eV. The transitions between bands are smeared by 0.1 eV, and their lifetimes, which would smooth peaks and dips, are left out.", "A reflectance is a flat surface's at normal incidence, and the colour is that of its mirror reflection in daylight. They and ε are means over polarisations. The film is free-standing and has that mean ε, and the sunlight is AM1.5G. The sphere is far smaller than the wavelength, and a value for a range is a mean over photon energy.", "The lowest plasmon is taken as the first energy at which ε₁ rises through zero with an ε₂ under 2, or under 5 if that zero is sharp. The strongest peak of energy loss can lie far higher. Over 8 eV ε₁ often grazes zero, so the plasmon can be many eV wide, and another zero could have counted. Its energy hasn't been tested against measurement.", "The remaining notes are on the crystal's structure and ground state.", "r²SCAN can give a metal moments that are too large, or that the real one lacks, and can choose the wrong order."], "caution": "Some of these results are doubtful; see the notes after them.", "structure": {"cell": {"a": 8.145, "c": 3.518}, "sites": [["Sc", "3f", 0.3943, 0, 0], ["Sc", "3g", 0.7537, 0, 0.5], ["Cu", "1a", 0, 0, 0], ["In", "2d", "1/3", "2/3", 0.5]], "relaxed_in": "r²SCAN", "starting_structure": "a calculated one from the Alexandria database"}, "values": {"unscreened_plasma_energy_of_free_electrons_eV": 3.08, "least_unscreened_plasma_energy_over_polarisations_eV": 1.4, "polarisation_of_plasmon_and_onset": "along c", "lowest_plasmon_eV": 12.98, "interband_onset_eV": null, "reflectance_percent": {"450 nm": 43, "550 nm": 44, "633 nm": 52, "650 nm": 53}, "permittivity_at_633_nm": {"ε1": -2.3, "ε2": 15}, "interband_ε2": {"0.5 eV": 25, "0.75 eV": 21, "1 eV": 26, "1.25 eV": 24, "1.5 eV": 22, "2 eV": 14, "3 eV": 8.9, "5 eV": 5.3}, "plasmonic_quality_−ε1/ε2_at_633_nm": 0.16, "colour_CIELAB": {"L*": 74, "a*": 4, "b*": 4, "C*": 6}, "sunlight_absorbed_by_an_opaque_piece_percent": 48, "daylight_through_a_10_nm_film_percent": 36, "width_of_hyperbolic_range_eV": 0.0, "absorption_of_a_small_sphere_in_water_um2_per_um3": {"400 to 700 nm": 22, "700 to 1350 nm": 5.9}, "mean_interband_ε2_from_800_to_2500_nm": 23}, "ground_state": {"method": "r²SCAN", "program": "dft", "energy_above_hull_meV_per_atom": 20, "magnetic_order": "ferromagnetic"}, "notes_on_the_results": {"notes": ["The free electrons' plasma energy is 3.08 eV (1.4 across c and 5.0 along c). The plasmon is given for light polarised along c, where the crystal conducts best. That polarisation's ε₁ first rises through zero at 3.09 eV, but with an ε₂ of 6.9 that is too damped to count as a plasmon. The lowest zero that is sharp, or has little loss, is the plasmon at 12.98 eV.", "Up to 8 eV, the mean ε₂ of the transitions between bands has local peaks of 27 at 1.1 eV and 8.3 at 5.7 eV. For light polarised along c, the ε₂ of the transitions between bands is already over 1 at 0.3 eV, the lowest energy that is looked at, so no onset is given. A clear window, in which it stays under 1 just above the plasmon, is looked for only where the plasmon lies under 5 eV.", "At 633 nm, depending on the polarisation, it reflects 51% across c and 55% along c, a contrast of 4 points.", "Between 0.5 and 5 eV, a small sphere of it in water absorbs with its most prominent peak at 4.72 eV, where its cross-section for each volume is 73 μm² per μm³ and ε is −0.66 + 4.9i. The sphere's plasmon needs ε₁ near −3.5 and a small ε₂.", "From 0.38 eV to 1.69 eV, ε₁ is negative for one polarisation and positive for another, and that is the widest of several such stretches. But to count as hyperbolic it has to be larger in size than ε₂ in both, and no such range is 0.05 eV wide. Within that stretch it comes nearest at 0.72 eV, where ε is 21 + 22i across c and −31 + 24i along c.", "These are the figures of the magnetic order that is given, and can change much with that order. The plasma energy and colour can be far off if the moments are false. Its free electrons move almost only along one direction. Such a metal often opens a gap by a Peierls distortion, which needs a larger cell or less symmetry than the relaxation allows."]}, "run_times": {"this_property": ["r²SCAN single point with independent-particle optics (9 atoms, 504 k-points, 150 bands, k·p interpolation between the k-points, spin-polarised): 3.9 min on 4 vCPUs (AMD EPYC)."]}}